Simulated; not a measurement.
{"formula": "C13H13BrN2O3", "space_group": "P-1", "property": "refractive index and optical absorption", "method": {"name": "r²SCAN+rVV10 by independent particles, moved to HSE06's gap, without excitons, local fields, phonons or spin–orbit coupling", "program": "dft", "known_error": "In our tests on three crystals of molecules or rare-gas atoms the refractive index was 6 to 9% too high, partly because their relaxed cells are denser than the measured ones."}, "notes": ["Local fields, which are strong in a molecule or a molecular ion, would lower the index most along its bonds, and can halve the birefringence, though they hardly changed a carbonate's.", "The onsets rest on HSE06's gap, which is too narrow in such crystals, and leave out excitons, which lower a real edge and so take back much of that error, or reverse it. In our two tests, that gap lay 0.3 and 0.4 eV above the measured edge of absorption.", "Coordinates of k are in the reciprocal axes of the conventional cell.", "The remaining notes are on the crystal's structure and ground state.", "In a crystal of molecules, the gap in r²SCAN+rVV10 was typically 35 to 45% narrower than by G₀W₀ in our tests."], "values": {"refractive_index_at_long_wavelengths": 1.74, "electronic_permittivity": 3.02, "refractive_index_at_589_nm": 1.77, "refractive_index_at_589_nm_by_polarisation": {"at 27° from b": 1.68, "at 31° from a": 1.74, "at 41° from c": 1.9}, "birefringence_at_long_wavelengths": 0.201, "birefringence_at_589_nm": 0.221, "abbe_number": 29, "onset_of_direct_absorption_at_1_per_μm_eV": 5.09, "onset_above_band_gap_eV": 0.03, "onset_of_direct_absorption_at_10_per_μm_eV": 5.17, "direct_absorption_at_589_nm_per_μm": 0, "efficiency_of_an_ideal_solar_cell_0.5_μm_thick_by_direct_absorption_percent": 0.0}, "structure": {"cell": {"a": 8.25, "b": 8.645, "c": 10.041, "alpha": 100.05, "beta": 106.03, "gamma": 109.21}, "sites": [["C", "2i", 0.0245, 0.3118, 0.1073], ["C", "2i", 0.1315, 0.6415, 0.9305], ["C", "2i", 0.1863, 0.5502, 0.832], ["C", "2i", 0.191, 0.4213, 0.6098], ["C", "2i", 0.1978, 0.1781, 0.022], ["C", "2i", 0.2258, 0.09, 0.4237], ["C", "2i", 0.2272, 0.0004, 0.526], ["C", "2i", 0.2608, 0.6724, 0.0667], ["C", "2i", 0.2747, 0.7617, 0.2129], ["C", "2i", 0.3828, 0.2294, 0.4415], ["C", "2i", 0.3869, 0.0525, 0.6455], ["C", "2i", 0.4526, 0.8094, 0.3344], ["C", "2i", 0.4586, 0.7217, 0.4388], ["H", "2i", 0.1011, 0.0524, 0.3308], ["H", "2i", 0.1096, 0.3894, 0.4957], ["H", "2i", 0.1063, 0.8913, 0.5137], ["H", "2i", 0.162, 0.681, 0.2395], ["H", "2i", 0.1766, 0.0869, 0.0846], ["H", "2i", 0.1986, 0.3073, 0.639], ["H", "2i", 0.1976, 0.1173, 0.9175], ["H", "2i", 0.2496, 0.8767, 0.2052], ["H", "2i", 0.3282, 0.2872, 0.0826], ["H", "2i", 0.3303, 0.5141, 0.6345], ["H", "2i", 0.3346, 0.6138, 0.4238], ["H", "2i", 0.3789, 0.2995, 0.3621], ["H", "2i", 0.4876, 0.5967, 0.114], ["O", "2i", 0.048, 0.2325, 0.99], ["O", "2i", 0.1006, 0.4948, 0.689], ["O", "2i", 0.1263, 0.3399, 0.2306], ["N", "2i", 0.3348, 0.5263, 0.8993], ["N", "2i", 0.3763, 0.6026, 0.0427], ["Br", "2i", 0.3834, 0.9266, 0.7836]], "relaxed_in": "r²SCAN+rVV10", "starting_structure": "a measured one from the Crystallography Open Database"}, "ground_state": {"method": "r²SCAN+rVV10", "program": "dft", "energy_above_hull_meV_per_atom": 273, "magnetic_order": "none"}, "notes_on_the_results": {"notes": ["Every transition is moved up by 0.96 eV, which makes the least direct gap 5.09 eV, as in HSE06. The band gap in HSE06 is 5.06 eV, and without phonons nothing is absorbed between the two.", "The transition across r²SCAN+rVV10's least direct gap, at the zone-boundary point k = (−0.5, 0.5, 0.5), is weak: its Kane energy 2|p|²/m is 0.57 eV, as a mean over polarisations. The first transition at that point whose mean Kane energy is 1 eV or more lies 0.47 eV higher. But absorption is strong just above that gap, so the transition across the least direct gap doesn't describe the edge.", "Some polarisation reaches 1 per μm at 5.09 eV, and at 5.23 eV all of them do, a spread of 0.14 eV. The first polarisation lies at 35° from a and the last at 41° from b, 84° apart.", "Up to 12 eV, the mean ε₂, smoothed by 0.1 eV, has peaks of 5.2 at 6.1 eV, 1.8 at 8.7 eV and 2.4 at 10.8 eV."]}, "run_times": {"this_property": ["HSE06 single point with band energies (64 atoms, 12 k-points, bands at 7 k-points): 35 s on 32 vCPUs (Intel Xeon).", "r²SCAN+rVV10 single point with independent-particle optics (64 atoms, 36 k-points, 252 bands, k·p interpolation between the k-points): 73 s on 16 vCPUs (AMD EPYC).", "r²SCAN+rVV10 single point with independent-particle optics (64 atoms, 36 k-points, 1 k-point for the optics, 96 empty bands): 38 s on 16 vCPUs (AMD EPYC).", "Together these used 48 vCPU-minutes."]}}